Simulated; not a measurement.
{"film": "amorphous Ga–Zn oxide (Ga:Zn = 5:1)", "defect": "one or two trapped holes", "method": "Plane-wave PAW DFT in our DFT code, at the one k-point (¼, ¼, ¼) and at the film's own fixed lattice. r²SCAN found the structures, with the middle of a smooth cutoff at 330 eV in the searches and then at 540 eV. HSE06, DD-PBE0 and HISS are single points at those structures, at 510 eV. DD-PBE0 has 1/ε∞ = 0.309 of exact exchange, by the film's calculated ε∞, and HISS is a double range-separated hybrid. An even number of electrons was relaxed without spin, and then tested for a lower magnetic state in r²SCAN, but not in the hybrids. \"HSE06, relaxed\" is no single point, but has each structure converged again in HSE06. At each charge DFT relaxed starting structures about the site. Where a first round of those gave a form of the wanted sort, with an even number of electrons, a learned potential proposed more. The lowest form of that sort was taken, which needn't be the lowest in the cell. Where hops were searched, it then settled, step by step, into any lower minimum that it reaches with its charge kept, either over less than 0.2 eV or, if that minimum is no hop away, by a way no higher than its lowest hop. The film wasn't annealed about it. No atom comes or goes, and charge 0 is the perfect film. At +2 two O are bonded, as a peroxide. The first starts lay within about 3.5 Å of the chosen O, and were followed wherever they relaxed to. At +1 one hole is trapped, within 4.2 Å of the chosen O, and may lie on other atoms. A single hole counts as trapped if two atoms have at least 0.45 of its spin in r²SCAN, by Hirshfeld's moments. r²SCAN tends to spread a hole, and to distort the film too little about it. It may find none where a hybrid would, and the hybrids' single points may bind one too weakly. That, or a missed form, would make the correlation energy U too low. So a hole was also relaxed in HSE06 directly, with the metals pushed back from one O near the defect, and the spin set there. It began from r²SCAN's lowest minimum, or from the form with no hole, and r²SCAN's starts may include its result. In \"HSE06, relaxed\", levels and comparisons between sites take the lower of the two forms, unless that hole went over 4.2 Å away. Where it's over 0.1 eV the lower, those comparisons leave out the other methods' values that involve this charge, as a film's means always do. They leave out those values in every method where HSE06's hole didn't stay at the defect, and r²SCAN's lies over 0.2 eV above one that spread or went elsewhere. A formation energy has the Fermi level at the same method's conduction edge and has Kumagai and Oba's correction for a charge's images. A level (q/q′) is the Fermi level at which those charges' lowest forms tie. Unless they say otherwise, levels are counted from the same method's conduction edge in the perfect cell, with its atoms at rest, so a positive one is in the band. The valence edge is that cell's highest filled level, and a level under it means that the holes would rather be in the band. Two charges' forms may lie at different places, and what is calculated from both then includes the energy of that move. A site that has no such form, as one that traps nothing, has no value. Two sites that lead to one form count once. Each quantity is over the sites that have it in all the methods shown, if there are at least four, and a method that lacks over a fifth of its sites isn't shown. Any groups are by the metals about the defect's anion, or for a level or a filling about the O that was taken out.", "film's_making": "The film is modelled by 8 cubic, periodic and stoichiometric cells of 174 atoms, with no surface and no hydrogen of their own. A learned potential cooled each from a melt, at 10 K/ps from 1,900 to 700 K, at no pressure. r²SCAN relaxed the cells to zero pressure, though a cube keeps a shear stress of about 1 GPa, and aged them: it put a vacancy (neutral, and +2) or a proton at each O, or a hydride beside each metal atom, relaxed, undid that and relaxed again, and kept any form that was over 0.04 eV lower with no O–O or metal–metal bond. A wider search can still find lower ones. A sputtered or ALD film isn't made so, and its structure may differ.", "known_errors": {"levels": "At 30 sites of ten such defects in three compositions, r²SCAN's search was repeated with up to twice the starts and other random shakes. Of their 55 forms, 51 kept their energy within 0.05 eV. The other four differed by 0.3 to 0.5 eV (20 to 35% of r²SCAN's mean gap), two each way, so a search can miss a lower form. In cells four times as large, relaxed again in r²SCAN at the lower cutoff and with no new search, 55 formation energies moved by 0.13 eV, and 39 levels by 0.12 (root mean squares; both about 9% of that gap). Those of charged added O, of two holes and of two trapped electrons moved by up to 0.5. One lone hole spread further there. At the same structures, 16 r²SCAN levels differed in VASP by 0.04 eV, and 47 formation energies by 0.08 (root mean squares; 3 and 6% of that gap). From each method's conduction edge, 27 two-electron levels of added O, and of N, F or Cl in an O's place, lay on average 0.60 eV higher in r²SCAN than in the RPA with G₀W₀'s edge, and 0.42 higher in HSE06 (20 and 14% of G₀W₀'s gap). DD-PBE0's and HISS's differed from the RPA's by 2 and 4% of it (root mean squares)."}, "lab_check": {"levels": "No energy or level of this defect in an amorphous film was compared with a measurement, so those and their trends with composition are unchecked. We found no sound measured energy of a peroxide of In, Ga or Zn. In crystals, the enthalpies of making Li₂O₂, SrO₂ and BaO₂ from their metals' oxides and O₂ were compared with measured ones, at 298 K and with r²SCAN's harmonic modes. HSE06's were too high by 0.29 eV for each added O (a root mean square; 49% of their size), which misses our bar of 0.2 eV, DD-PBE0's by 49%, HISS's by 41% and r²SCAN's by 27%. HSE06's changes between metals were off by 17% of the measured changes, within our bar of 50%. In crystalline β-Ga₂O₃ a spin resonance is put down to a hole that traps itself on one O, though that is disputed. r²SCAN's search found none there, which is a miss. HSE06's direct relaxation was added after that, and so doesn't count, but traps one, with its level 0.14 eV (3% of the gap) over the valence edge. HSE06's gap of amorphous InGaZnO₄ is 21% under measured ones, and DD-PBE0's and HISS's are 8 to 9% over."}, "density_g/cm³": 5.2, "sites": "8 in 8 cells, each an O that was chosen for having the largest share of its cell's highest filled level in r²SCAN", "of_which_are_in_a_lower_form_of_their_cell,_to_which_the_defect_led,_and_needn't_be_typical": 1, "mean_gap_eV": {"r²SCAN": 2.21, "HSE06": 3.43, "DD-PBE0": 4.74, "HISS": 4.4, "HSE06, relaxed": 3.46}, "sites_with_a_form_from_r²SCAN's_search,_by_charge": {"+2": 8, "+1": 7}, "the level (+2/0) from the conduction edge, in eV": {"sites": 8, "mean": {"r²SCAN": -2.31, "HSE06": -2.56, "DD-PBE0": -3.12, "HISS": -3.03, "HSE06, relaxed": -2.57}, "standard_deviation": {"r²SCAN": 0.1, "HSE06": 0.12, "DD-PBE0": 0.12, "HISS": 0.14, "HSE06, relaxed": 0.12}, "least": {"r²SCAN": -2.48, "HSE06": -2.75, "DD-PBE0": -3.32, "HISS": -3.28, "HSE06, relaxed": -2.76}, "most": {"r²SCAN": -2.19, "HSE06": -2.43, "DD-PBE0": -2.99, "HISS": -2.84, "HSE06, relaxed": -2.43}}, "the level (+2/+1) from the conduction edge, in eV": {"sites": 8, "mean": {"HSE06, relaxed": -2.28}, "standard_deviation": {"HSE06, relaxed": 0.28}, "least": {"HSE06, relaxed": -2.89}, "most": {"HSE06, relaxed": -1.97}}, "the level (+1/0) from the conduction edge, in eV": {"sites": 8, "mean": {"HSE06, relaxed": -2.86}, "standard_deviation": {"HSE06, relaxed": 0.29}, "least": {"HSE06, relaxed": -3.33}, "most": {"HSE06, relaxed": -2.56}}, "the level (+2/0) over the valence edge, in eV": {"sites": 8, "mean": {"r²SCAN": -0.1, "HSE06": 0.87, "DD-PBE0": 1.62, "HISS": 1.37, "HSE06, relaxed": 0.89}, "standard_deviation": {"r²SCAN": 0.11, "HSE06": 0.14, "DD-PBE0": 0.15, "HISS": 0.18, "HSE06, relaxed": 0.13}, "least": {"r²SCAN": -0.33, "HSE06": 0.63, "DD-PBE0": 1.36, "HISS": 1.05, "HSE06, relaxed": 0.65}, "most": {"r²SCAN": 0.01, "HSE06": 1.05, "DD-PBE0": 1.82, "HISS": 1.61, "HSE06, relaxed": 1.06}}, "the level (+2/+1) over the valence edge, in eV": {"sites": 8, "mean": {"HSE06, relaxed": 1.18}, "standard_deviation": {"HSE06, relaxed": 0.35}, "least": {"HSE06, relaxed": 0.53}, "most": {"HSE06, relaxed": 1.6}}, "the level (+1/0) over the valence edge, in eV": {"sites": 8, "mean": {"HSE06, relaxed": 0.59}, "standard_deviation": {"HSE06, relaxed": 0.22}, "least": {"HSE06, relaxed": 0.18}, "most": {"HSE06, relaxed": 0.87}}, "the correlation energy U, which is the second electron's level less the first's, in eV": {"sites": 8, "mean": {"HSE06, relaxed": -0.59}, "standard_deviation": {"HSE06, relaxed": 0.52}, "least": {"HSE06, relaxed": -1.36}, "most": {"HSE06, relaxed": 0.25}}, "the formation energy at charge +2, in eV": {"sites": 8, "mean": {"r²SCAN": 4.62, "HSE06": 5.11, "DD-PBE0": 6.25, "HISS": 6.06, "HSE06, relaxed": 5.14}, "standard_deviation": {"r²SCAN": 0.2, "HSE06": 0.23, "DD-PBE0": 0.24, "HISS": 0.28, "HSE06, relaxed": 0.23}, "least": {"r²SCAN": 4.38, "HSE06": 4.85, "DD-PBE0": 5.98, "HISS": 5.68, "HSE06, relaxed": 4.87}, "most": {"r²SCAN": 4.97, "HSE06": 5.5, "DD-PBE0": 6.65, "HISS": 6.56, "HSE06, relaxed": 5.53}}, "the formation energy at charge +1, in eV": {"sites": 8, "mean": {"HSE06, relaxed": 2.86}, "standard_deviation": {"HSE06, relaxed": 0.29}, "least": {"HSE06, relaxed": 2.56}, "most": {"HSE06, relaxed": 3.33}}}